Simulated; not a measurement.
{"formula": "BaLaCoO4", "space_group": "P2_12_12_1", "property": "orbital make-up of the electronic states", "method": {"name": "r²SCAN+U (U = 2.3 eV on Co), with Löwdin's projections of the states", "program": "our DFT code", "known_error": "In our tests on eleven compounds of Cr to Ni, VASP's U, which acts on other orbitals than our DFT code's, gave the d states 1 to 9 points more of the valence edge, in one made the lowest empty state another band's, and moved the d states' centre up by up to 0.4 eV and the anion's p down by up to 0.6 in the five where those were compared, while another choice of orbitals often changes a share by 10 to 60% of itself."}, "notes": ["Our DFT code projects the states on free atoms' orbitals, made orthogonal by Löwdin's method, and our own script averages over energy, so counts and shares are approximate.", "A shell's centre is the mean energy of the middle 80% of its filled states, over all its element's atoms, and its marks are the means around their 10% and 90% points. Its count includes its share of the bonds, so a formally empty shell has one too.", "What a shell has below the lowest energy that is counted, as in the 2s bands of N, O and F, is left out, so its count can be short.", "Energies are from the valence-band top, and states are counted down to −12 eV, or −17 for Ba 5p. A shell may have gaps between its marks, so its centre is a mean and needn't be a level. Weight in a distant band can pull a mark far out, and the centre too.", "The U lowers the filled states of the shell that it acts on and raises the empty ones, so these figures depend on its size.", "The shares of the highest filled and the lowest empty state are means over any states that are degenerate with them. Those within 0.3 eV can differ, since a flatter band nearby can outweigh that state.", "The rest of the states lies in shells that aren't named, such as most elements' outer s, or in no orbital, as between the atoms. Most metals' empty p shells aren't projected on, so their neighbours' counts and shares take in part of that weight.", "The empty d shell of Ba is projected on for the shares, and not for the counts.", "The d shells of Ba and La are wide enough to take in part of the neighbours' states, so their weight in the filled states can be too high.", "The f shell of La is empty in the free atom, so its count is mixed in from other states, and its weight in the filled states depends much on the projection.", "These states are calculated without spin–orbit coupling, which would split Ba 5p.", "The remaining notes are on the crystal's structure and ground state.", "In our tests on oxides, the gap in r²SCAN with a U missed measured ones by 0.5 eV on average, and was about as often too wide as too narrow.", "r²SCAN+U can choose the wrong magnetic order, or give one to a crystal that really has none."], "caution": "The crystal's structure or ground state is in some doubt; see the notes after the results.", "structure": {"cell": {"a": 5.89, "b": 7.097, "c": 10.14}, "sites": [["Ba", "4a", 0.0038, 0.0834, 0.4219], ["La", "4a", 0.0106, 0.2476, 0.7991], ["Co", "4a", 0.0083, 0.5441, 0.4169], ["O", "4a", 0.0059, 0.9032, 0.9244], ["O", "4a", 0.1777, 0.7482, 0.4735], ["O", "4a", 0.2406, 0.451, 0.3029], ["O", "4a", 0.2399, 0.9783, 0.1824]], "relaxed_in": "r²SCAN+U (U = 2.3 eV on Co)", "starting_structure": "a guess, made by putting other elements into another crystal's structure, and relaxing or resizing it with learned potentials"}, "values": {"filled_shells": {"Ba 5p": {"electrons_per_atom": 5.9, "centre_eV": -11.21, "lower_mark_eV": -11.4, "upper_mark_eV": -10.5}, "La 5d": {"electrons_per_atom": 1.2, "centre_eV": -2.7, "lower_mark_eV": -5.2, "upper_mark_eV": -1.1}, "La 4f": {"electrons_per_atom": 0.2, "centre_eV": -1.77, "lower_mark_eV": -3.6, "upper_mark_eV": -0.5}, "Co 3d": {"electrons_per_atom": 6.9, "centre_eV": -4.38, "lower_mark_eV": -6.2, "upper_mark_eV": -0.8}, "O 2p": {"electrons_per_atom": 5.0, "centre_eV": -2.06, "lower_mark_eV": -4.1, "upper_mark_eV": -0.6}}, "shares_within_0.3_eV_of_the_valence_band_top_percent": {"O 2p": 66, "Co 3d": 25, "La 5d": 2, "Ba 5d": 2, "La 4f": 1, "the rest": 4}, "shares_within_0.3_eV_of_the_conduction_band_bottom_percent": {"Co 3d": 77, "O 2p": 18, "La 5d": 2, "Ba 5d": 1, "La 4f": 1, "the rest": 1}, "shares_of_the_highest_filled_state_percent": {"O 2p": 69, "Co 3d": 24, "Ba 5d": 1, "La 5d": 1, "La 4f": 1, "the rest": 3}, "shares_of_the_lowest_empty_state_percent": {"Co 3d": 77, "O 2p": 15, "La 5d": 3, "Ba 5d": 2, "La 4f": 1, "the rest": 1}}, "ground_state": {"method": "r²SCAN+U", "program": "our DFT code", "energy_above_hull_meV_per_atom": 0, "magnetic_order": "antiferromagnetic"}, "notes_on_the_results": {"notes": ["The highest energy at which Ba 5p holds most of the states is −10.97 eV, and the next band begins 4.70 eV above that.", "The remaining notes are on the crystal's structure and ground state.", "The electrons with a U may settle in several states, and this is the lowest that a search found in this cell."]}, "run_times": {"this_property": ["Our DFT code, r²SCAN+U single point with density of states, 2 runs (28 atoms, 60 k-points, 480-point k-mesh for the density of states, spin-polarised): 11 to 18 min each on 16 vCPUs.", "Of these, the runs added for the analysis of the shells (methods run: r²SCAN+U) used 2.9 vCPU-hours.", "Of these, the runs added for the analysis of the band edges (methods run: r²SCAN+U) used 4.8 vCPU-hours.", "A calculation may also rest on runs that weren't added for it."]}}